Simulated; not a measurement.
{"formula": "SrMgAu10", "space_group": "Pmmm", "property": "Mössbauer parameters", "of": {"nucleus": "197Au"}, "method": {"name": "r²SCAN", "program": "dft", "known_error": "Those of linear gold(I) were 11 to 38% too small, and those of square-planar gold(III) up to 1.9 mm/s off, most of all where the measured one is near zero."}, "notes": ["Spin–orbit coupling is left out, which can move the gradients at and beside Au. In our tests it moved some heavy elements' by next to nothing, and Bi's in Bi₂Se₃ by over half.", "Where the asymmetry is near 1, the signs and Vzz's axis say little."], "values": {"sites": {"Au1": {"isomer_shift_mm_per_s": null, "quadrupole_splitting_mm_per_s": 2.9, "Vzz_1e21_V_per_m2": 25.8, "asymmetry": 0.61, "Vzz_axis": "along b"}, "Au2": {"isomer_shift_mm_per_s": null, "quadrupole_splitting_mm_per_s": -3.15, "Vzz_1e21_V_per_m2": -29.5, "asymmetry": 0.2, "Vzz_axis": "along c"}, "Au3": {"isomer_shift_mm_per_s": null, "quadrupole_splitting_mm_per_s": -1.96, "Vzz_1e21_V_per_m2": -18.4, "asymmetry": 0.08, "Vzz_axis": "along a"}, "Au4": {"isomer_shift_mm_per_s": null, "quadrupole_splitting_mm_per_s": -2.74, "Vzz_1e21_V_per_m2": -23.8, "asymmetry": 0.71, "Vzz_axis": "along a"}, "Au5": {"isomer_shift_mm_per_s": null, "quadrupole_splitting_mm_per_s": 2.95, "Vzz_1e21_V_per_m2": 24.8, "asymmetry": 0.88, "Vzz_axis": "at 62° to its shortest bond (to Au)"}}}, "structure": {"cell": {"a": 4.698, "b": 5.524, "c": 9.561}, "sites": [["Sr", "1a", 0, 0, 0], ["Mg", "1g", 0, 0.5, 0.5], ["Au", "1d", 0.5, 0, 0.5], ["Au", "1f", 0.5, 0.5, 0], ["Au", "2q", 0, 0, 0.3454], ["Au", "2r", 0, 0.5, 0.1997], ["Au", "4v", 0.5, 0.2463, 0.2469]], "relaxed_in": "r²SCAN", "starting_structure": "a calculated one from the Alexandria database"}, "ground_state": {"method": "r²SCAN", "program": "dft", "energy_above_hull_meV_per_atom": 74, "magnetic_order": "none"}, "notes_on_the_results": {"notes": ["The parameters are for atoms at rest. Velocities are for the γ ray of 77.3 keV. The splitting has the sign of eQVzz, for the ground level's tabulated quadrupole moment Q of +547 mb (Stone, IAEA, INDC(NDS)-0833, 2021). A site's number counts its element's sites in the structure's order.", "At Au1 the isomer shift comes out as +0.79 mm/s.", "At Au2 the isomer shift comes out as +1.21 mm/s.", "At Au3 the isomer shift comes out as +0.91 mm/s.", "At Au4 the isomer shift comes out as +1.93 mm/s.", "At Au5 the isomer shift comes out as +0.99 mm/s.", "By Löwdin's projections in the DFT code, Au1's d orbitals hold 9.76 electrons, and dxy + dx²−y² − (dxz + dyz)/2 − dz² is −0.06, with z along the axis of Vzz; Au2's d orbitals hold 9.75 electrons, and dxy + dx²−y² − (dxz + dyz)/2 − dz² is +0.04, with z along the axis of Vzz; Au5's d orbitals hold 9.74 electrons, and dxy + dx²−y² − (dxz + dyz)/2 − dz² is −0.04, with z along the axis of Vzz. These counts move charge from anions to cations, so they compare only between sites with like neighbours, and to about 0.03 electron. A positive imbalance makes Vzz more positive, but uneven p orbitals, which aren't counted, often outweigh it.", "The isomer shift is against a source in Pt, from the density at the nucleus by a straight line that is fitted to the measured shifts of 12 sites. It misses those by nearly a fifth of their range, so the shift isn't given as a value."]}, "run_times": {"this_property": ["r²SCAN single point with electric field gradients (12 atoms, 792 k-points): 2.6 min on 4 vCPUs (Intel Xeon).", "r²SCAN single point with electric field gradients on a coarser k-mesh as a check (12 atoms, 378 k-points): 53 s on 4 vCPUs (Intel Xeon).", "r²SCAN single point (12 atoms, 378 k-points): 28 s on 16 vCPUs (Intel Xeon).", "Together these used 21 vCPU-minutes."]}}